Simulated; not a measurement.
{"title": "Dissociative adsorption, on W(110), with half a layer of O in threefold hollows (2×1): NH₃ dissociates at a bond to H", "sort": "dissociative adsorption", "process": "Steps of this sort occur in chemical vapour and atomic layer deposition. These molecules and this surface are one of many combinations that were calculated for comparison, and need not be a working process.", "equation": "NH₃ → NH₂* + H*", "notation": "A star marks what is bound to the surface.", "surface": "W(110), with half a layer of O in threefold hollows (2×1)", "molecules": ["NH₃, ammonia"], "series": [{"series": "on several surfaces: NH₃ dissociates at a bond to H", "what_changes": "the surface", "here": "W(110), with half a layer of O in threefold hollows (2×1)"}, {"series": "on W(110), with half a layer of O in threefold hollows (2×1): HY dissociates at a bond to H", "what_changes": "the molecule HY", "here": "NH₃"}], "method": {"slab": "The slab was cut from the bulk crystal, with 4 atomic layers. The lowest 2 are held at the bulk's places. The cell has r²SCAN+rVV10's own lattice constants. For this record DFT relaxed all but the 32 held atoms of the slab's 72 (W₆₄O₈), in a periodic cell of 10.95 by 10.95 Å at 109° (1.13 nm²) that is 22.5 Å high.", "dft": "Plane-wave PAW DFT in our DFT code, with a cutoff of 540 eV (around which the plane waves fade out), a 3×3 mesh of k-points centred on Γ, Gaussian smearing of 0.2 eV and a dipole correction. Each gas is one molecule in a box, at the same cutoff. Structures were converged on r²SCAN+rVV10's own forces, to 0.03 eV/Å unless a doubt says otherwise, by our optimiser, in which a learned potential only chooses the next point. Each energy is then a single point with a search for lower electronic states, magnetic ones included. The values in rev-vdW-DF2 and RPBE are such single points on r²SCAN+rVV10's structures, and not those methods' own minima or saddles. RPBE has no dispersion term, so can put a state that dispersion binds, as it does a large adsorbed molecule, far too high.", "search": "Paths were searched with the potential PET-MAD (PET-MAD-S 1.6, learned from r²SCAN without spin), with D3(BJ) added. From 8 choices of reacting atoms it relaxed 197 poses with the bonds half made, tried to climb from 28 of them to saddles, and drove the bonds from 20 other starts, and found 34 paths, repeats included. The choices were of these sorts: with the molecule's H brought to an O atom bonded to three W, and its N to a W atom bonded to one O and ten W; with the molecule's H brought to an O atom bonded to three W, and its N to a W atom bonded to two O and ten W; over one W atom; with the molecule's H brought to a W atom bonded to one O and ten W, and its N to a W atom bonded to one O and ten W; with the molecule's H brought to a W atom bonded to two O and ten W, and its N to a W atom bonded to one O and ten W; with the molecule's H brought to a W atom bonded to one O and ten W, and its N to a W atom bonded to two O and ten W. A second learned potential made 150 further searches for saddles and relaxed 200 poses of the adsorbed gas. 8 of the lowest paths were then tried in DFT. The record gives one that runs downhill from the gas if there is one, and otherwise the lowest, preferring those without side reactions. Each saddle has a negative curvature in DFT, and was followed down on both sides. A lower path, or another reaction altogether, may exist. Any barrier between the gas and the path's start wasn't searched for in DFT.", "zero_point_terms": "They are harmonic, from the vibrations of 6 atoms at and around the reacting bonds, with all the others held. Each is for r²SCAN+rVV10's own states, and needn't suit a method whose value is between others.", "warnings": "The optimiser's points go through the program's interface for dynamics, which can warn of a trajectory's energy whenever the search jumps to an unrelated structure. A real change of electronic state at a given structure shows against its single point, and is then listed as a doubt."}, "known_errors": ["This sort of step missed our check against measurements. Against 10 barriers from the gas to the dissociation of H₂, CH₄ and NH₃ on elemental metals, derived from experiments, r²SCAN+rVV10 was off by 0.34 eV on average (55% of their mean size), and too low in 9. Of 24 differences over 0.3 eV between those cases, r²SCAN+rVV10 had the right sign in 24, and was off by 0.26 eV (35%) on average. Most of the references are for a rigid face, where ours relaxes. That of H₂ on Ru is on the way in from the gas, where ours is a later saddle. No precursor was checked.", "In 97 random steps of this kind, searched with one potential, a second search with twice the tries found a path more than 0.1 eV lower, or one with no barrier, in 16, where barriers averaged 0.9 eV. Three slower ones hadn't ended, and neither search can find a mechanism that wasn't among its routes.", "On our structures, mostly of non-metals, VASP's single points repeated 133 of r²SCAN+rVV10's barriers to 0.008 eV on average (1% of their mean size), and 159 reaction energies to 0.012 eV (1%). A finer k-mesh moved such values by under 0.01 eV on average (under 1%), and by 0.17 eV at most.", "Energies are electronic ones, extrapolated to no smearing, with no zero-point, thermal or entropy terms and no spin–orbit coupling. They hold for this slab and coverage, and the slab's size wasn't varied for this case."], "reacting_bonds": {"site_and_mechanism": "with the molecule's H brought to a W atom bonded to one O and ten W, and its N to a W atom bonded to two O and ten W", "bonds_to_break": ["H74–N73"], "pairs_that_the_search_drew_together": ["H74–W51", "N73–W63"]}, "outcome": "One saddle was found on the path.", "values": [{"quantity": "barrier", "definition": "The energy of the saddle less that of the adsorbed complex. The path itself starts 0.17 eV above the latter, and no barrier between those two was calculated.", "eV": {"r²SCAN+rVV10": 1.09, "rev-vdW-DF2": 1.08, "RPBE": 1.21}, "agreement": "The slab's 2 methods with dispersion span 0.01 eV, or 1% of r²SCAN+rVV10's value.", "zero_point_term_to_add_eV": {"r²SCAN+rVV10": -0.19}}, {"quantity": "saddle's energy from the gas", "definition": "The energy of the saddle less that of the reactants apart. It's negative where the saddle lies below the gas's level.", "eV": {"r²SCAN+rVV10": -0.1, "rev-vdW-DF2": -0.01, "RPBE": 0.68}, "agreement": "The slab's 2 methods with dispersion agree on the sign, and span 0.09 eV. RPBE, without dispersion, has the opposite sign to r²SCAN+rVV10.", "zero_point_term_to_add_eV": {"r²SCAN+rVV10": -0.06}}, {"quantity": "reverse barrier", "definition": "The energy of the saddle less that of the path's end.", "eV": {"r²SCAN+rVV10": 1.61, "rev-vdW-DF2": 1.51, "RPBE": 1.5}, "agreement": "The slab's 2 methods with dispersion span 0.10 eV, or 6% of r²SCAN+rVV10's value.", "zero_point_term_to_add_eV": {"r²SCAN+rVV10": -0.05}}, {"quantity": "adsorption energy", "definition": "The energy of the adsorbed complex less that of the reactants apart. It's negative where the gas binds, before it reacts. Only places near the reacting sites were searched.", "eV": {"r²SCAN+rVV10": -1.19, "rev-vdW-DF2": -1.09, "RPBE": -0.53}, "agreement": "The slab's 2 methods with dispersion agree on the sign, and span 0.10 eV, or 8% of r²SCAN+rVV10's value. RPBE, without dispersion, has the same sign as r²SCAN+rVV10.", "zero_point_term_to_add_eV": {"r²SCAN+rVV10": 0.13}}, {"quantity": "reaction energy", "definition": "The energy of the path's end less that of the reactants apart. It's negative where the step releases energy. The product is the minimum in which this path ends, and may not be the lowest.", "eV": {"r²SCAN+rVV10": -1.72, "rev-vdW-DF2": -1.53, "RPBE": -0.83}, "agreement": "The slab's 2 methods with dispersion agree on the sign, and span 0.19 eV, or 11% of r²SCAN+rVV10's value. RPBE, without dispersion, has the same sign as r²SCAN+rVV10.", "zero_point_term_to_add_eV": {"r²SCAN+rVV10": -0.01}}], "rate_constants": {"about": "log₁₀ of rates in s⁻¹ over one saddle at one site, by harmonic transition-state theory. Each takes its method's energies, and r²SCAN+rVV10's quantum vibrations of the atoms that the zero-point terms cover, with those under 50 cm⁻¹ raised to that. The spread is that of the methods with dispersion. It isn't the whole error, since tunnelling, other paths, anharmonic motion and the other atoms' entropy are left out. None is given where a barrier is too low for the theory, or from a molecule that the method binds by under 3kT. They haven't been checked against measurements, and aren't rates of growth or etching.", "tables": [{"of": "From the gas over the saddle. It's for a free site and an ideal gas at 1 Torr, and holds while adsorbed molecules mostly desorb again. None is given where they would mostly fill the site.", "rates": [{"celsius": 200, "log10_per_second": {"r²SCAN+rVV10": null, "rev-vdW-DF2": 2.7, "RPBE": -4.7}}, {"celsius": 300, "log10_per_second": {"r²SCAN+rVV10": 3.3, "rev-vdW-DF2": 2.6, "RPBE": -3.5}, "spread_in_decades": 0.7}, {"celsius": 400, "log10_per_second": {"r²SCAN+rVV10": 3.1, "rev-vdW-DF2": 2.5, "RPBE": -2.7}, "spread_in_decades": 0.6}]}, {"of": "From the adsorbed complex over the saddle. The molecule can desorb instead, so this doesn't rank gases by how readily they react.", "rates": [{"celsius": 100, "log10_per_second": {"r²SCAN+rVV10": 0.1, "rev-vdW-DF2": 0.2, "RPBE": -1.6}, "spread_in_decades": 0.1}, {"celsius": 200, "log10_per_second": {"r²SCAN+rVV10": 2.7, "rev-vdW-DF2": 2.8, "RPBE": 1.4}, "spread_in_decades": 0.1}, {"celsius": 300, "log10_per_second": {"r²SCAN+rVV10": 4.4, "rev-vdW-DF2": 4.5, "RPBE": 3.3}, "spread_in_decades": 0.1}, {"celsius": 400, "log10_per_second": {"r²SCAN+rVV10": 5.6, "rev-vdW-DF2": 5.6, "RPBE": 4.7}, "spread_in_decades": 0.0}]}, {"of": "Backwards from the path's end over the saddle.", "rates": [{"celsius": 100, "log10_per_second": {"r²SCAN+rVV10": -8.2, "rev-vdW-DF2": -6.9, "RPBE": -6.7}, "spread_in_decades": 1.3}, {"celsius": 200, "log10_per_second": {"r²SCAN+rVV10": -3.7, "rev-vdW-DF2": -2.6, "RPBE": -2.5}, "spread_in_decades": 1.1}, {"celsius": 300, "log10_per_second": {"r²SCAN+rVV10": -0.7, "rev-vdW-DF2": 0.2, "RPBE": 0.3}, "spread_in_decades": 0.9}, {"celsius": 400, "log10_per_second": {"r²SCAN+rVV10": 1.4, "rev-vdW-DF2": 2.2, "RPBE": 2.2}, "spread_in_decades": 0.8}]}]}, "notes": ["A separate search over sites and conformers found no product of this equation alone that lies more than 0.05 eV below this path's."], "states": {"about": "All of these are r²SCAN+rVV10's, unless a key names another method. An atom's number is its place in the cell, and a bonded neighbour is any atom within about 1.3 times the sum of the covalent radii, which at a saddle can be a mere contact. Energies count from the surface before the step, with any arriving gas far away. An imaginary wavenumber is from DFT's curvature along a direction that the optimiser's model gave, so its size is a lower limit. Stiff vibrations are the harmonic ones above 1300 cm⁻¹, of the atoms around the reacting bonds alone. Where a molecule has no bound empty level, its LUMO is a state of its box. A d band's centre is taken from 10 eV below the Fermi level to 5 eV above. The dipole is the whole cell's, and is positive where its positive end is on top.", "in_order": [{"state": "the surface before the step", "is": "a minimum", "bonded_neighbours_Å": {"W51": "O67 2.04, 10 W at 2.63 to 3.20", "W63": "O71 2.04, O70 2.07, 10 W at 2.63 to 3.19"}, "bader_charges_e": {"W51": 0.38, "W63": 0.65}, "work_function_eV": 5.13, "d_band_centres_from_the_fermi_level_eV": {"W51": -0.55, "W63": -0.48}, "dipole_e_Å": 0.0}, {"state": "the arriving gas", "is": "a molecule of NH₃", "lengths_Å": {"H74–N73": 1.01}, "stiff_vibrations_per_cm": [1670, 1671, 3475, 3592, 3594], "bonded_neighbours_Å": {"N73": "H76 1.01, H74 1.01, H75 1.01", "H74": "N73 1.01"}, "bader_charges_e": {"N73": -1.05, "H74": 0.35}, "homo_lumo_gap_eV": {"r²SCAN+rVV10": 6.23}}, {"state": "the adsorbed complex", "is": "a minimum off the path, the lowest that was found with the gas whole, which may lie at another site", "energy_eV": -1.19, "lengths_Å": {"H74–N73": 1.02, "N73–W51": 2.29, "H75–W51": 2.74}, "stiff_vibrations_per_cm": [1631, 1637, 3410, 3515, 3541], "bonded_neighbours_Å": {"W51": "O67 2.15, N73 2.29, 10 W at 2.62 to 3.28", "N73": "H74 1.02, H76 1.02, H75 1.02, W51 2.29", "H74": "N73 1.02", "H75": "N73 1.02"}, "bader_charges_e": {"W51": 0.56, "N73": -1.12, "H74": 0.41, "H75": 0.42, "sum over the atoms from the gas": 0.13}, "work_function_eV": 4.3, "dipole_e_Å": 0.51, "other_bonds_since_the_reactants": "W51–N73 formed"}, {"state": "the path's start", "is": "a minimum", "energy_eV": -1.03, "lengths_Å": {"H74–N73": 1.02, "H74–W51": 2.85, "N73–W63": 2.33}}, {"state": "the saddle", "is": "a saddle", "energy_eV": -0.1, "lengths_Å": {"H74–N73": 1.35, "H74–W51": 1.92, "N73–W63": 2.27}, "imaginary_wavenumber_per_cm": 1393, "stiff_vibrations_per_cm": [1479, 1614, 3393, 3497], "bonded_neighbours_Å": {"W51": "H74 1.92, O67 2.10, N73 2.31, 10 W at 2.60 to 3.20", "W63": "O71 2.05, O70 2.14, N73 2.27, 10 W at 2.60 to 3.22", "N73": "H76 1.02, H75 1.02, H74 1.35, W63 2.27, W51 2.31", "H74": "N73 1.35, W51 1.92"}, "bader_charges_e": {"W51": 0.55, "W63": 0.84, "N73": -1.18, "H74": 0.08, "sum over the atoms from the gas": -0.25}, "work_function_eV": 4.61, "dipole_e_Å": 0.31}, {"state": "the path's end", "is": "a minimum", "energy_eV": -1.72, "lengths_Å": {"H74–N73": 2.72, "H74–W51": 2.76, "N73–W63": 2.15}, "stiff_vibrations_per_cm": [1470, 1574, 3419, 3507], "bonded_neighbours_Å": {"W51": "O67 2.08, N73 2.13, 10 W at 2.64 to 3.22", "W63": "O71 2.05, O70 2.13, N73 2.15, 10 W at 2.64 to 3.22", "N73": "H76 1.02, H75 1.02, W51 2.13, W63 2.15", "H74": "W50 1.84, W62 1.93"}, "bader_charges_e": {"W51": 0.74, "W63": 0.92, "N73": -1.24, "H74": -0.41, "sum over the atoms from the gas": -0.88}, "work_function_eV": 4.86, "dipole_e_Å": 0.15, "other_bonds_since_the_reactants": "W50–H74, W51–N73 and W62–H74 formed"}]}, "structures": {"about": "Positions in Å of the reacting groups and the atoms that hold them, with the vacuum along +z. The slab is periodic in its plane, so two bonded atoms may be printed a cell apart. The minima and saddles are r²SCAN+rVV10's.", "the path's start": "W50 6.30 -2.50 12.67; W51 5.42 0.09 12.64; W62 3.66 -2.61 12.71; W63 2.81 0.01 12.85; N73 3.56 0.14 15.06; H74 4.51 0.36 15.32; H75 3.30 -0.76 15.46; H76 2.95 0.85 15.47", "the saddle": "W50 6.28 -2.48 12.71; W51 5.38 0.04 12.68; W62 3.63 -2.64 12.69; W63 2.78 0.01 12.79; N73 4.13 -0.10 14.62; H74 5.07 -1.01 14.27; H75 3.65 -0.80 15.18; H76 4.39 0.68 15.22", "the path's end": "W50 6.28 -2.53 12.72; W51 5.40 0.07 12.74; W62 3.65 -2.63 12.72; W63 2.76 -0.01 12.78; N73 4.12 0.20 14.44; H74 5.02 -2.33 14.05; H75 4.14 -0.60 15.07; H76 4.03 1.04 15.01"}, "run_times": ["search for the step's paths with the learned potential PET-MAD and D3(BJ) (76 atoms): 1,044 s on 16 vCPUs (AMD EPYC).", "first guesses at the step's saddles with the learned potential PET-MAD and D3(BJ) (76 atoms): 177 s on 16 vCPUs (AMD EPYC).", "searches for saddles and their ends with a learned potential, and not DFT, 3 runs (76 atoms): 11 to 50 s each on one shared H100.", "turning groups about their bonds, with no energies: 2 s on 4 vCPUs (Intel Xeon).", "relaxations with a learned potential, and not DFT, 2 runs (76 atoms): 23 to 29 s each on one shared H100.", "checks of the proposed structures with the learned potential PET-MAD and D3(BJ), 2 runs (76 atoms): 17 to 51 s each on 8 vCPUs (AMD EPYC, Intel Xeon).", "r²SCAN+rVV10 relaxation in our DFT code, with the learned potential PET-MAD choosing the steps, 9 runs (72 to 76 atoms): 97 to 300 s each on 16 vCPUs (AMD EPYC, Intel Xeon).", "r²SCAN+rVV10 single point in our DFT code, with a search for lower electronic states, 12 runs (72 to 76 atoms): 465 to 1,982 s each on 16 vCPUs (AMD EPYC, AMD EPYC 9755, Intel Xeon, Intel Xeon 6975P-C).", "r²SCAN+rVV10 relaxation of a molecule in our DFT code, with the learned potential PET-MAD choosing the steps (4 atoms): 14 s on 8 vCPUs (AMD EPYC).", "r²SCAN+rVV10 single point of a molecule in our DFT code, with a search for lower electronic states (4 atoms): 18 s on 8 vCPUs (AMD EPYC).", "r²SCAN+rVV10 search for saddles and their ends in our DFT code, with the learned potential PET-MAD choosing the steps (76 atoms): 3,986 s on 16 vCPUs (AMD EPYC).", "search for the lowest product with the learned potential PET-MAD and D3(BJ) (76 atoms): 204 s on 16 vCPUs (AMD EPYC).", "rev-vdW-DF2 single point of a molecule in our DFT code, with a search for lower electronic states (4 atoms): 10 s on 8 vCPUs (AMD EPYC).", "RPBE single point of a molecule in our DFT code, with a search for lower electronic states (4 atoms): 6 s on 8 vCPUs (AMD EPYC).", "rev-vdW-DF2 single point in our DFT code, with a search for lower electronic states (72 atoms): 397 s on 16 vCPUs (AMD EPYC).", "RPBE single point in our DFT code, with a search for lower electronic states (72 atoms): 301 s on 16 vCPUs (Intel Xeon).", "rev-vdW-DF2 single points on 3 structures in our DFT code, with a search for lower electronic states (76 atoms): 834 s on 16 vCPUs (AMD EPYC).", "RPBE single points on 3 structures in our DFT code, with a search for lower electronic states (76 atoms): 1,098 s on 16 vCPUs (AMD EPYC).", "r²SCAN+rVV10 force constants by finite differences in our DFT code, 4 runs (72 to 76 atoms): 509 to 3,045 s each on 16 vCPUs (AMD EPYC, Intel Xeon).", "r²SCAN+rVV10 force constants by finite differences in our DFT code (4 atoms): 44 s on 8 vCPUs (AMD EPYC)."]}